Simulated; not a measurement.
{"formula": "LaMn3Cr4O12", "space_group": "Im-3", "property": "dielectric response", "method": {"name": "r²SCAN+U (U = 1.7 eV on Mn and 1 eV on Cr) finite displacements for the vibrations and the Born charges, by forces and Berry phases, and HSE06 perturbation theory for the electronic permittivity, at 0 K, in its magnetic order and averaged over that order's domains", "program": "dft", "known_error": "In our tests of this method on magnetic insulators in which HSE06 gave a value, most of them with a U, the electronic permittivity was typically 5% from the measured one (12 crystals, whose mean errors reached 10%), and the static one typically 7% (15, many measured at room temperature, whose mean errors reached 21%)."}, "notes": ["Perturbation theory here doesn't take r²SCAN with spin, so the electronic permittivity is HSE06's, on the same structure.", "The indices and the reflectance, at normal incidence, hold well below the gap and above the vibrations, and the polarisability is by Clausius and Mossotti's relation.", "Tensors have x along a and y in the plane of a and b, and a Born tensor is that of the atom at its site's listed position, with a row for each direction of the field.", "The listed frequencies are harmonic, at Γ and transverse, with each degenerate set given once. Stability away from Γ wasn't calculated.", "The remaining notes are on the crystal's structure and ground state.", "In our tests on oxides, the gap in r²SCAN with a U missed measured ones by 0.5 eV on average, and was about as often too wide as too narrow.", "r²SCAN+U can choose the wrong magnetic order, or give one to a crystal that really has none."], "structure": {"cell": {"a": 7.409}, "sites": [["La", "2a", 0, 0, 0], ["Mn", "6b", 0, 0.5, 0.5], ["Cr", "8c", 0.25, 0.25, 0.25], ["O", "24g", 0, 0.1772, 0.3098]], "relaxed_in": "r²SCAN+U (U = 1.7 eV on Mn and 1 eV on Cr)", "starting_structure": "a calculated one from the Materials Project"}, "values": {"static_permittivity": 14.7, "electronic_permittivity": 5.49, "ionic_permittivity": 9.23, "refractive_index": 2.34, "principal_refractive_indices": [2.343, 2.343, 2.343], "birefringence": 0.0, "reflectance_below_the_gap": 0.161, "electronic_polarisability_Å3_per_formula_unit": 29.1, "static_permittivity_tensor": [[14.7, 0, 0], [0, 14.7, 0], [0, 0, 14.7]], "electronic_permittivity_tensor": [[5.49, 0, 0], [0, 5.49, 0], [0, 0, 5.49]], "born_charges_e": [{"site": "La", "mean": 4.43}, {"site": "Mn", "mean": 3.44, "tensor": [[4.29, 0, 0], [0, 2.27, 0], [0, 0, 3.75]]}, {"site": "Cr", "mean": 3.27, "tensor": [[3.27, -0.09, 0.13], [0.13, 3.27, -0.09], [-0.09, 0.13, 3.27]]}, {"site": "O", "mean": -2.32, "tensor": [[-2.93, 0, 0], [0, -1.88, 0.42], [0, 0.41, -2.15]]}], "infrared_active_frequencies_cm-1": [112, 142, 195, 261, 323, 338, 416, 430, 539, 567, 593], "permittivity_that_each_adds": [0.32, 2.57, 0.06, 0.75, 0.23, 0.72, 0.08, 0.98, 3.47, 0.03, 0.0], "other_optical_frequencies_cm-1": [238, 239, 253, 341, 461, 500, 534, 546, 551, 558, 609, 659], "highest_polar_longitudinal_frequency_cm-1": 722}, "ground_state": {"method": "r²SCAN+U", "program": "dft", "energy_above_hull_meV_per_atom": 0, "magnetic_order": "antiferromagnetic"}, "notes_on_the_results": {"notes": ["Of the 9.23 that the ions add to the mean permittivity, 3.47 comes from the vibration at 539 cm⁻¹ (kinetic energy 79% O and 17% Cr), 2.57 from that at 142 cm⁻¹ (61% La, 16% Mn and 14% Cr) and 0.98 from that at 430 cm⁻¹ (44% Cr, 32% O and 22% Mn). The lowest vibration that adds 0.1 or more is at 112 cm⁻¹ (75% Mn and 13% La), and adds 0.32. The polar vibrations' mean frequency, weighted by what each adds and taken over inverse squares, is 219 cm⁻¹.", "The lowest optical vibration's kinetic energy is 75% Mn and 13% La, and the highest one's 100% O.", "The structure's symmetry forbids piezoelectricity.", "For comparison, the crystal was relaxed again and calculated wholly in PBEsol, with a U of 2.8 eV on Cr and 3.9 eV on Mn. Its volume there is 0.8% smaller. Its gap on the k-mesh is then 1.60 eV. That gives a mean electronic permittivity of 7.04 and a static one of 16.0, with the lowest vibration at 113 cm⁻¹. That relaxation, and any run in PBEsol with phonons or Berry phases, count in this record's times, but not in its values."]}, "run_times": {"this_property": ["r²SCAN+U finite-difference Γ-point phonons with their ground state (40 atoms, 54 k-points, spin-polarised): 13 min on 16 vCPUs (Intel Xeon).", "r²SCAN+U single point with Berry-phase polarisation, 12 runs (40 atoms, 4×4×4 k-mesh, spin-polarised): 34 s to 2.6 min each on 16 vCPUs, summing to 22 min.", "HSE06 single point (40 atoms, 3×3×3 k-mesh, spin-polarised): 12 min on 16 vCPUs (Intel Xeon).", "HSE06 DFPT permittivity and Born charges with their ground state (40 atoms, 3×3×3 k-mesh, further k-points of its own for the field's response, spin-polarised): 5.4 min on 32 vCPUs (AMD EPYC).", "PBEsol+U single point, 2 runs (40 atoms, 3×3×3 k-mesh, spin-polarised): 18 to 21 s each on 4 vCPUs (AMD EPYC).", "PBEsol+U single point (40 atoms, 5×5×5 k-mesh, spin-polarised): 14 s on 16 vCPUs (AMD EPYC).", "PBEsol+U search for the lowest filling of the orbitals (40 atoms, 2×2×2 k-mesh, spin-polarised, light settings): 38 s on 4 vCPUs (AMD EPYC).", "PBEsol+U relaxation (40 atoms, 3×3×3 k-mesh, spin-polarised, 7 steps): 22 s on 16 vCPUs (AMD EPYC).", "PBEsol+U single point with band energies, 2 runs (40 atoms, 5×5×5 k-mesh, spin-polarised): 22 s (bands at 2 k-points) and 28 s (bands at 15 k-points) on 16 vCPUs (AMD EPYC).", "PBEsol+U DFPT Γ-point phonons, permittivity and Born charges with their ground state (40 atoms, 54 k-points, further k-points of its own for the field's response, spin-polarised): 16 min on 16 vCPUs (Intel Xeon).", "Together these used 20 vCPU-hours."]}}